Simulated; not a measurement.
{"formula": "K3SnAs3", "space_group": "Cm", "property": "Mössbauer parameters", "of": {"nucleus": "119Sn"}, "method": {"name": "r²SCAN+rVV10", "program": "dft", "known_error": "In our tests its isomer shifts missed 27 measured ones by 0.12 mm/s on average, and its splittings were typically a quarter off, and too large for tin(II)."}, "notes": ["The parameters are for atoms at rest. Velocities are for the γ ray of 23.87 keV. The splitting has the sign of eQVzz, for the excited level's tabulated quadrupole moment Q of −132 mb (Stone, IAEA, INDC(NDS)-0833, 2021).", "The isomer shift is against CaSnO₃ or SnO₂, from the density at the nucleus by a straight line that is fitted to the measured shifts of 27 sites. How well it ranks similar crystals hasn't been tested.", "Spin–orbit coupling is left out, which can move the gradients at and beside Sn. In our tests it moved some heavy elements' by next to nothing, and Bi's in Bi₂Se₃ by over half."], "structure": {"cell": {"a": 16.722, "b": 3.947, "c": 6.599, "beta": 96.52}, "sites": [["K", "2a", 0, 0, 0], ["K", "2a", 0.2893, 0, 0.7563], ["K", "2a", 0.5808, 0, 0.5071], ["Sn", "2a", 0.3728, 0, 0.2609], ["As", "2a", 0.2075, 0, 0.2534], ["As", "2a", 0.6653, 0, 0.0265], ["As", "2a", 0.9149, 0, 0.5202]], "relaxed_in": "r²SCAN+rVV10", "starting_structure": "a calculated one, made by putting other elements into a structure from the Materials Project or the Crystallography Open Database and relaxing it with the learned potential PET-OMat"}, "values": {"sites": {"Sn": {"isomer_shift_mm_per_s": 2.31, "quadrupole_splitting_mm_per_s": 1.58, "Vzz_1e21_V_per_m2": -18.6, "asymmetry": 0.41, "Vzz_axis": "at 54° to its shortest bond (to As)"}}}, "ground_state": {"method": "r²SCAN+rVV10", "program": "dft", "energy_above_hull_meV_per_atom": 56, "magnetic_order": "none"}, "notes_on_the_results": {"notes": ["By Löwdin's projections, Sn's valence shell holds 1.57 s and 2.55 p electrons, of which the p orbital along the axis of Vzz holds 1.08 electrons, and the two across it 0.73 each on average. These counts move charge from anions to cations, so they compare only between sites with like neighbours, and to about 0.03 electron. In our tests such counts followed large changes of a gradient, but not always those of about 10%. In a few test crystals an s electron was worth about +3.6 mm/s of shift, and a p electron −0.4."]}, "run_times": {"this_property": ["r²SCAN+rVV10 single point with electric field gradients, 2 runs (7 atoms): 27 s (960 k-points) and 33 s (1,920 k-points) on 16 vCPUs (Intel Xeon).", "r²SCAN+rVV10 single point (7 atoms, 450 k-points): 22 s on 16 vCPUs (Intel Xeon).", "Together these used 22 vCPU-minutes."]}}